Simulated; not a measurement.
{"material": "amorphous Si₂Y₂O₇ on monolayer WSe₂", "family": "amorphous insulators on monolayer channels", "design": {"channel": "WSe2", "host": "Y", "guest": "Si", "share": 0.5, "nitrogen": 0}, "what": "one periodic stack of amorphous Si₂Y₂O₇ and monolayer WSe₂, with two interfaces", "formula": "W12Y24H8O88Se24Si24", "method": "A stack is periodic, with one perfect trigonal prismatic sheet of 12 formula units between the two faces of a film of the insulator. The film was melted and quenched alone by the learned potential PET-MAD, with every mass set to 25 u, and four hydrogens on each face, which extra anions balance (two H₂O in an oxide). Restraints kept it within 21 Å, the anions apart, and each hydrogen on an anion near its face. That potential, with D3's dispersion, laid the sheet on the film and set the stack's height. Then r²SCAN+rVV10 relaxed its atoms for up to about eight steps at Γ, and r²SCAN at one other k-point lined up the sheet and the film's middle by the potentials at their atoms. The insulator's edges are medians over 6 cells of the glass alone, which PET-MAD quenched and r²SCAN relaxed. They are from PBE0 with 1/ε∞ of exact exchange, in one snapshot of PET-MAD's zero-point and 300 K vibrations. The sheet is cut from the 2H crystal, as r²SCAN+rVV10 relaxes that. Its edges are the free sheet's in HSE06, each moved as spin–orbit coupling moves r²SCAN's. The code is our DFT code, but for the crystal, the spin–orbit shifts and the glass's ε∞, which are VASP's.", "check_against_measurements": {"summary": "This method failed its check, against 20 barriers for holes by photoemission on MoS₂ and WS₂ of one or more layers. A change of insulator was 1.31 eV off (root mean square), where 0.5 was allowed and predicting no change gives 1.28. The values were 1.0 eV off, and the worst, one each of TiO₂ and ZnO, 2.5 eV. Three changes of channel on silica were 0.95 eV off, against 0.57. Six conduction edges by internal photoemission were from 0.4 eV too low to 1.4 eV too high. These figures are from before hydrogen was tethered to the anions in the melt. The channel's gap, which the barrier for electrons subtracts, is unchecked, as are the density, the permittivity and the bonds.", "properties": {}}, "caveats": ["The barriers rest on the dipoles of the film's faces, which the potential and the assumed amount of hydrogen set, and the standard errors leave that out. The potential feels no long-range field, and nothing keeps a film unpolarised. So a stack's barriers are for the film's middle, between faces whose own can differ by 2 eV. An insulator that is grown on a sheet may meet it quite differently, and its screening of the sheet's gap isn't included.", "A stack has a gap if r²SCAN gives it over 0.3 eV at its one k-point. The others are averaged in, and the mean is unsound if they are the majority.", "By our own rule, a cell is partly crystallised if its cations' strongest Bragg peak is over half a perfect crystal's. Glassy ones have 0.15 to 0.4 of it, and some lie between.", "The hybrid's gaps of these glasses can miss those of real films by about 2 eV either way. Silica's is 9.9 eV against a measured 8.9 (Afanas'ev and Stesmans, 2000).", "The quick quench leaves defects in some films, such as molecules of water, or silicon with under four anions."], "against_photoemission": "This very pair wasn't compared. In the check's SiO₂ on multilayer WSe₂, the insulator's conduction edge over the channel's valence edge is 0.41 eV below one group's measured value. This design may miss by another amount.", "this_stack": {"electron_barrier_ev": 1.798, "hole_barrier_ev": 3.733, "r2scan_gap_at_one_k_point_ev": 2.297}, "mean_of_all_stacks": {"electron_barrier_ev": 1.952, "hole_barrier_ev": 3.581, "percent_with_a_gap": 100.0}, "partly_crystallised": false, "strongest_bragg_peak_of_the_cations": 0.209, "closest_pair_across_without_hydrogen": {"atoms": "Se–O", "angstrom": 3.18}, "hydrogens_on_no_anion": 0, "oxygens_with_two_or_more_hydrogens": 0, "silicons_with_under_four_anions": 0, "quench_ps": 14.7, "structure_from_learned_potential": {"lattice_angstrom": [[11.424, 0.0, 0.0], [-5.712, 9.894, 0.0], [0.0, 0.0, 26.837]], "sites_fractional": [["W", 0.1707, 0.6737, 0.0485], ["Se", 0.837, 0.3391, 0.9865], ["Se", 0.8373, 0.3398, 0.1106], ["W", 0.3371, 0.006, 0.0492], ["Se", 0.0037, 0.6734, 0.9865], ["Se", 0.0034, 0.6729, 0.1106], ["W", 0.17, 0.1726, 0.0491], ["Se", 0.8376, 0.8399, 0.9866], ["Se", 0.8361, 0.8394, 0.1104], ["W", 0.3363, 0.5067, 0.0482], ["Se", 0.0045, 0.1727, 0.9868], ["Se", 0.0035, 0.1731, 0.1109], ["W", 0.5032, 0.8406, 0.0484], ["Se", 0.1697, 0.5065, 0.9863], ["Se", 0.1701, 0.5063, 0.1103], ["W", 0.5033, 0.3389, 0.0488], ["Se", 0.1709, 0.0063, 0.9872], ["Se", 0.1698, 0.0061, 0.1111], ["W", 0.6699, 0.6734, 0.0483], ["Se", 0.3367, 0.3391, 0.987], ["Se", 0.3372, 0.3407, 0.1105], ["W", 0.8374, 0.0068, 0.0486], ["Se", 0.5038, 0.6738, 0.9863], ["Se", 0.5025, 0.6734, 0.1096], ["W", 0.6706, 0.1725, 0.0489], ["Se", 0.3372, 0.8406, 0.9868], ["Se", 0.3367, 0.8393, 0.1111], ["W", 0.8372, 0.5063, 0.0484], ["Se", 0.5044, 0.172, 0.9873], ["Se", 0.5039, 0.1732, 0.111], ["W", 0.0038, 0.8399, 0.0488], ["Se", 0.6698, 0.5059, 0.9868], ["Se", 0.6699, 0.5062, 0.11], ["W", 0.0037, 0.3391, 0.0484], ["Se", 0.6709, 0.0066, 0.9863], ["Se", 0.6703, 0.006, 0.1107], ["O", 0.2577, 0.116, 0.3774], ["Si", 0.2567, 0.6304, 0.4306], ["O", 0.9817, 0.1339, 0.531], ["O", 0.439, 0.7089, 0.8562], ["O", 0.6968, 0.6993, 0.7464], ["O", 0.2165, 0.2381, 0.8315], ["O", 0.5277, 0.2559, 0.3405], ["O", 0.5891, 0.2433, 0.7431], ["Y", 0.6236, 0.2956, 0.8258], ["O", 0.3637, 0.224, 0.5145], ["Y", 0.1765, 0.8565, 0.8157], ["O", 0.5632, 0.4016, 0.4426], ["O", 0.4244, 0.2389, 0.8819], ["O", 0.8952, 0.5421, 0.635], ["O", 0.767, 0.9164, 0.6872], ["Si", 0.3208, 0.313, 0.6168], ["Y", 0.4243, 0.1365, 0.4297], ["Y", 0.8913, 0.8727, 0.6275], ["O", 0.1614, 0.0152, 0.8629], ["O", 0.9793, 0.7636, 0.6857], ["O", 0.028, 0.8802, 0.3911], ["O", 0.8346, 0.0776, 0.7865], ["O", 0.4228, 0.0046, 0.3687], ["O", 0.6628, 0.1889, 0.4102], ["Y", 0.2181, 0.6031, 0.5553], ["O", 0.6689, 0.3965, 0.5796], ["O", 0.2653, 0.7155, 0.7866], ["O", 0.7834, 0.8295, 0.8482], ["O", 0.0771, 0.115, 0.4409], ["O", 0.5306, 0.6833, 0.6788], ["Y", 0.6496, 0.1294, 0.3336], ["Y", 0.5284, 0.4892, 0.7323], ["Si", 0.2483, 0.4066, 0.3864], ["O", 0.1472, 0.741, 0.5288], ["O", 0.3995, 0.7637, 0.6091], ["Si", 0.816, 0.1671, 0.8331], ["O", 0.8073, 0.6418, 0.4432], ["O", 0.523, 0.0979, 0.2639], ["Y", 0.3796, 0.1221, 0.7151], ["O", 0.62, 0.6438, 0.2121], ["Si", 0.7377, 0.5024, 0.6239], ["O", 0.2651, 0.5566, 0.3784], ["O", 0.9251, 0.8534, 0.4926], ["Si", 0.2878, 0.3433, 0.2859], ["O", 0.7329, 0.8715, 0.5834], ["O", 0.4112, 0.933, 0.6787], ["O", 0.6613, 0.423, 0.6768], ["Y", 0.7968, 0.6507, 0.8116], ["Si", 0.7297, 0.3548, 0.716], ["Si", 0.7906, 0.7736, 0.4593], ["Y", 0.3416, 0.0823, 0.3054], ["O", 0.5943, 0.9176, 0.3352], ["O", 0.5927, 0.9037, 0.5024], ["Si", 0.0472, 0.2305, 0.5805], ["Si", 0.0486, 0.9044, 0.7221], ["O", 0.0195, 0.0693, 0.3434], ["Y", 0.9684, 0.0197, 0.837], ["O", 0.589, 0.1829, 0.4985], ["O", 0.9979, 0.665, 0.8165], ["O", 0.2116, 0.7327, 0.4097], ["O", 0.1003, 0.608, 0.7048], ["O", 0.3929, 0.4923, 0.2622], ["Y", 0.069, 0.7799, 0.4503], ["O", 0.8521, 0.3185, 0.8184], ["Si", 0.561, 0.5799, 0.2671], ["Si", 0.6497, 0.3956, 0.3205], ["O", 0.3711, 0.1148, 0.8022], ["O", 0.0792, 0.3078, 0.3807], ["Y", 0.6236, 0.876, 0.8319], ["Si", 0.4353, 0.9204, 0.6202], ["Si", 0.1668, 0.8353, 0.577], ["O", 0.3003, 0.2211, 0.265], ["O", 0.8569, 0.1468, 0.3222], ["O", 0.5878, 0.4596, 0.8005], ["Y", 0.1338, 0.057, 0.5139], ["Y", 0.5005, 0.195, 0.5678], ["O", 0.2317, 0.9756, 0.4688], ["O", 0.7579, 0.3559, 0.2936], ["O", 0.1681, 0.5266, 0.8484], ["Y", 0.0136, 0.5066, 0.7814], ["O", 0.7375, 0.4901, 0.3666], ["O", 0.084, 0.297, 0.7338], ["Y", 0.556, 0.6801, 0.5986], ["O", 0.6527, 0.0863, 0.8445], ["O", 0.576, 0.0462, 0.5989], ["Si", 0.0989, 0.0417, 0.3917], ["Y", 0.8888, 0.144, 0.705], ["O", 0.4225, 0.7211, 0.4394], ["O", 0.4267, 0.4421, 0.5832], ["Si", 0.2385, 0.3599, 0.7182], ["Si", 0.0251, 0.6546, 0.666], ["O", 0.6323, 0.6915, 0.4861], ["O", 0.28, 0.3923, 0.4438], ["Si", 0.7227, 0.2509, 0.4635], ["O", 0.7537, 0.4831, 0.8706], ["O", 0.1395, 0.7253, 0.6215], ["Si", 0.2938, 0.691, 0.8458], ["O", 0.8169, 0.4804, 0.7534], ["O", 0.9834, 0.8818, 0.7773], ["Y", 0.3812, 0.8138, 0.3478], ["O", 0.3326, 0.5129, 0.7397], ["O", 0.7991, 0.4169, 0.4559], ["O", 0.0999, 0.3824, 0.5599], ["Si", 0.5236, 0.7511, 0.4871], ["O", 0.1999, 0.9319, 0.7325], ["O", 0.8331, 0.2175, 0.4866], ["Y", 0.043, 0.2861, 0.4693], ["O", 0.3278, 0.9501, 0.5856], ["Si", 0.0151, 0.208, 0.3299], ["O", 0.076, 0.9053, 0.5801], ["O", 0.6073, 0.4682, 0.2792], ["O", 0.325, 0.2844, 0.7322], ["Si", 0.7202, 0.4834, 0.4267], ["O", 0.1242, 0.2997, 0.2869], ["O", 0.2614, 0.3779, 0.6568], ["O", 0.2663, 0.852, 0.2893], ["O", 0.8111, 0.2839, 0.6966], ["O", 0.6283, 0.6999, 0.3062], ["O", 0.7647, 0.8513, 0.4153], ["O", 0.5588, 0.8317, 0.7532], ["O", 0.9293, 0.1611, 0.6209], ["O", 0.7311, 0.6416, 0.619], ["O", 0.4186, 0.6353, 0.5273], ["O", 0.1794, 0.209, 0.5866], ["O", 0.0334, 0.0109, 0.6877], ["O", 0.3845, 0.2222, 0.636], ["Y", 0.764, 0.8918, 0.3397], ["Si", 0.6491, 0.7923, 0.7171], ["O", 0.2608, 0.7923, 0.8753], ["O", 0.1621, 0.5329, 0.4741], ["Y", 0.3513, 0.7156, 0.7143], ["O", 0.3286, 0.3742, 0.3459], ["O", 0.9048, 0.1473, 0.8755], ["Y", 0.4428, 0.4336, 0.4976], ["Si", 0.2939, 0.1519, 0.844], ["Y", 0.7405, 0.0478, 0.5516], ["H", 0.5929, 0.5784, 0.1857], ["H", 0.7405, 0.3362, 0.2585], ["H", 0.1942, 0.7879, 0.2686], ["H", 0.5039, 0.0267, 0.2406], ["H", 0.4162, 0.2896, 0.9092], ["H", 0.8353, 0.4938, 0.8853], ["H", 0.1482, 0.479, 0.8796], ["H", 0.2637, 0.3231, 0.8141]]}, "structure_after_r2scan": {"lattice_angstrom": [[11.424, 0.0, 0.0], [-5.712, 9.894, 0.0], [0.0, 0.0, 26.837]], "sites_fractional": [["W", 0.2268, 0.7229, 0.0433], ["Se", 0.8934, 0.3887, 0.9812], ["Se", 0.8943, 0.3892, 0.1059], ["W", 0.3941, 0.0555, 0.0444], ["Se", 0.0597, 0.7227, 0.9812], ["Se", 0.0603, 0.722, 0.1059], ["W", 0.2264, 0.2219, 0.0444], ["Se", 0.894, 0.8896, 0.9814], ["Se", 0.8932, 0.8891, 0.1061], ["W", 0.394, 0.557, 0.0434], ["Se", 0.0609, 0.2218, 0.9814], ["Se", 0.0598, 0.2225, 0.1062], ["W", 0.5597, 0.8892, 0.0438], ["Se", 0.2269, 0.5564, 0.9812], ["Se", 0.2271, 0.556, 0.1055], ["W", 0.5608, 0.3889, 0.0439], ["Se", 0.2274, 0.0553, 0.9825], ["Se", 0.2267, 0.0552, 0.1066], ["W", 0.7266, 0.7231, 0.0438], ["Se", 0.3933, 0.389, 0.9822], ["Se", 0.394, 0.3902, 0.106], ["W", 0.8937, 0.0559, 0.0437], ["Se", 0.561, 0.7238, 0.981], ["Se", 0.5595, 0.7231, 0.1057], ["W", 0.7274, 0.2222, 0.044], ["Se", 0.3939, 0.89, 0.9813], ["Se", 0.3929, 0.8882, 0.1063], ["W", 0.8937, 0.5558, 0.0437], ["Se", 0.5614, 0.2218, 0.9821], ["Se", 0.561, 0.2227, 0.1064], ["W", 0.0599, 0.8887, 0.044], ["Se", 0.7267, 0.5566, 0.9818], ["Se", 0.7273, 0.5561, 0.1058], ["W", 0.0604, 0.3886, 0.0435], ["Se", 0.7264, 0.0551, 0.9817], ["Se", 0.7269, 0.0554, 0.1062], ["O", 0.2477, 0.1071, 0.3789], ["Si", 0.248, 0.6198, 0.431], ["O", 0.9693, 0.1208, 0.5326], ["O", 0.4194, 0.6919, 0.8585], ["O", 0.6781, 0.682, 0.7476], ["O", 0.1992, 0.2278, 0.8344], ["O", 0.5158, 0.2448, 0.3422], ["O", 0.5673, 0.2322, 0.7429], ["Y", 0.6041, 0.2774, 0.8265], ["O", 0.3527, 0.2127, 0.5161], ["Y", 0.1578, 0.8418, 0.8187], ["O", 0.5542, 0.3919, 0.4444], ["O", 0.4086, 0.2271, 0.8823], ["O", 0.8795, 0.5298, 0.6352], ["O", 0.7518, 0.9019, 0.6894], ["Si", 0.3075, 0.3035, 0.6187], ["Y", 0.4129, 0.1255, 0.4309], ["Y", 0.8779, 0.8634, 0.629], ["O", 0.1431, 0.0026, 0.8644], ["O", 0.9599, 0.7468, 0.6879], ["O", 0.0213, 0.87, 0.3926], ["O", 0.8172, 0.0617, 0.7872], ["O", 0.4103, 0.9935, 0.3694], ["O", 0.6473, 0.1762, 0.4122], ["Y", 0.2069, 0.5907, 0.5556], ["O", 0.6522, 0.3917, 0.5793], ["O", 0.2472, 0.701, 0.7892], ["O", 0.7637, 0.811, 0.8493], ["O", 0.0668, 0.1031, 0.4424], ["O", 0.5127, 0.6713, 0.6804], ["Y", 0.6373, 0.1181, 0.3354], ["Y", 0.5091, 0.4718, 0.7339], ["Si", 0.2384, 0.395, 0.3876], ["O", 0.1365, 0.7308, 0.5311], ["O", 0.3851, 0.7524, 0.6085], ["Si", 0.796, 0.1499, 0.8333], ["O", 0.7983, 0.6315, 0.4443], ["O", 0.5131, 0.0867, 0.2657], ["Y", 0.357, 0.1065, 0.7165], ["O", 0.6066, 0.6272, 0.2113], ["Si", 0.7229, 0.4941, 0.6245], ["O", 0.2537, 0.5442, 0.379], ["O", 0.9156, 0.8432, 0.4936], ["Si", 0.2756, 0.332, 0.2868], ["O", 0.7191, 0.863, 0.5851], ["O", 0.3982, 0.9184, 0.6802], ["O", 0.646, 0.414, 0.6771], ["Y", 0.7765, 0.6323, 0.8134], ["Si", 0.7097, 0.3418, 0.7164], ["Si", 0.7813, 0.7631, 0.4602], ["Y", 0.3301, 0.072, 0.3061], ["O", 0.5814, 0.9069, 0.3367], ["O", 0.5819, 0.8933, 0.5023], ["Si", 0.0348, 0.2182, 0.5818], ["Si", 0.0323, 0.8874, 0.7241], ["O", 0.0082, 0.0577, 0.3449], ["Y", 0.9477, 0.0009, 0.839], ["O", 0.5836, 0.1759, 0.5018], ["O", 0.9789, 0.6497, 0.8185], ["O", 0.2033, 0.723, 0.4107], ["O", 0.0808, 0.5913, 0.7066], ["O", 0.3792, 0.4801, 0.2624], ["Y", 0.0603, 0.7687, 0.4517], ["O", 0.8352, 0.302, 0.8187], ["Si", 0.5472, 0.5671, 0.2665], ["Si", 0.6369, 0.3845, 0.3216], ["O", 0.3495, 0.1, 0.8033], ["O", 0.0692, 0.2956, 0.3824], ["Y", 0.605, 0.8591, 0.835], ["Si", 0.4218, 0.9084, 0.6215], ["Si", 0.1537, 0.8237, 0.5795], ["O", 0.2875, 0.2093, 0.266], ["O", 0.8454, 0.1366, 0.324], ["O", 0.5668, 0.4434, 0.8024], ["Y", 0.1223, 0.0447, 0.5153], ["Y", 0.489, 0.1852, 0.5699], ["O", 0.222, 0.9648, 0.4702], ["O", 0.7448, 0.3444, 0.2948], ["O", 0.1481, 0.5099, 0.8497], ["Y", 0.9952, 0.4922, 0.7832], ["O", 0.7256, 0.4799, 0.3674], ["O", 0.0641, 0.2858, 0.7342], ["Y", 0.5427, 0.671, 0.6004], ["O", 0.6319, 0.0711, 0.8434], ["O", 0.5626, 0.0339, 0.6], ["Si", 0.0886, 0.031, 0.3929], ["Y", 0.8686, 0.1312, 0.7062], ["O", 0.4138, 0.7087, 0.4397], ["O", 0.4119, 0.4328, 0.5851], ["Si", 0.2194, 0.3471, 0.7199], ["Si", 0.008, 0.6401, 0.6675], ["O", 0.6237, 0.6818, 0.4872], ["O", 0.2713, 0.3815, 0.4451], ["Si", 0.7128, 0.2408, 0.4647], ["O", 0.7355, 0.4619, 0.8705], ["O", 0.1255, 0.7151, 0.6244], ["Si", 0.2741, 0.674, 0.8483], ["O", 0.7974, 0.4649, 0.7546], ["O", 0.9666, 0.867, 0.779], ["Y", 0.3672, 0.8036, 0.3472], ["O", 0.3145, 0.4994, 0.7418], ["O", 0.7905, 0.4065, 0.4559], ["O", 0.0878, 0.3694, 0.5601], ["Si", 0.5142, 0.7401, 0.4876], ["O", 0.1825, 0.9112, 0.7347], ["O", 0.8236, 0.2059, 0.4865], ["Y", 0.0339, 0.275, 0.471], ["O", 0.314, 0.9404, 0.5882], ["Si", 0.0036, 0.1965, 0.3316], ["O", 0.0624, 0.8934, 0.5817], ["O", 0.593, 0.4561, 0.2804], ["O", 0.3035, 0.269, 0.7335], ["Si", 0.7104, 0.4732, 0.4277], ["O", 0.112, 0.2882, 0.2884], ["O", 0.245, 0.3663, 0.6584], ["O", 0.2538, 0.8448, 0.2895], ["O", 0.7877, 0.268, 0.6963], ["O", 0.614, 0.6897, 0.3048], ["O", 0.7553, 0.84, 0.4158], ["O", 0.5428, 0.8171, 0.7558], ["O", 0.9177, 0.1496, 0.6226], ["O", 0.718, 0.6342, 0.6205], ["O", 0.4089, 0.625, 0.5277], ["O", 0.1676, 0.1978, 0.588], ["O", 0.0225, 0.9966, 0.6893], ["O", 0.3722, 0.2135, 0.638], ["Y", 0.7488, 0.8789, 0.3398], ["Si", 0.6323, 0.7775, 0.7191], ["O", 0.2409, 0.7751, 0.8779], ["O", 0.1525, 0.5231, 0.4747], ["Y", 0.3349, 0.7041, 0.717], ["O", 0.3184, 0.3638, 0.3466], ["O", 0.8794, 0.1248, 0.8765], ["Y", 0.4337, 0.4228, 0.4997], ["Si", 0.2754, 0.1401, 0.8456], ["Y", 0.7275, 0.0375, 0.5519], ["H", 0.5876, 0.5621, 0.1854], ["H", 0.7283, 0.3241, 0.2598], ["H", 0.1845, 0.7838, 0.2672], ["H", 0.4951, 0.0195, 0.2408], ["H", 0.4095, 0.2916, 0.906], ["H", 0.8174, 0.4728, 0.8852], ["H", 0.1273, 0.4589, 0.8802], ["H", 0.2475, 0.3188, 0.8215]]}, "definitions": "The barrier for holes is the channel's valence edge less the insulator's, and that for electrons is the insulator's conduction edge less the channel's. By our own rule, the glass's valence edge passes over one filled level for every 20 anions, which in oxides usually puts it 0.2 to 0.7 eV under the highest, and with nitrogen can put it further. Its conduction edge passes over up to as many empty levels that are spread over fewer than ten atoms.", "run_times": ["r²SCAN and HSE06 on the channel in our DFT code, 2 runs (3 to 12 atoms): 24 to 45 s each on 16 vCPUs (AMD EPYC, Intel Xeon).", "melt, quench and vibrations of the glass with PET-MAD, 6 runs (110 atoms): 1,613 to 2,934 s each on 4 vCPUs (AMD EPYC).", "r²SCAN relaxation of the glass in our DFT code, 6 runs (110 atoms): 93 to 789 s each on 16 vCPUs (AMD EPYC, Intel Xeon).", "levels of the glass in our DFT code, once with HSE06 and twice with dielectric-dependent PBE0, 6 runs (110 atoms): 239 to 396 s each on 16 vCPUs (AMD EPYC, Intel Xeon).", "melt and quench of the film with PET-MAD, 16 runs (144 atoms): 1,553 to 2,821 s each on 4 vCPUs (AMD EPYC).", "relaxation of the sheet on the film with PET-MAD and D3, 16 runs (180 atoms): 412 to 850 s each on 4 vCPUs (AMD EPYC).", "r²SCAN+rVV10 relaxation of the stack in our DFT code, 16 runs (180 atoms): 55 to 160 s each on 16 vCPUs (AMD EPYC, Intel Xeon)."]}